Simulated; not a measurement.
{"formula": "Ba2ZnAs2", "space_group": "Cmc2_1", "property": "band gap under pressure", "method": {"name": "r²SCAN+rVV10, from cells of slightly less and more volume with the shape and atoms relaxed, at 0 K", "program": "dft", "known_error": "In our tests of r²SCAN on nine mostly stiff crystals without moments, the gap's dE/d ln V was on average 1.0 eV from the measured one and its dE/dP 7 meV per GPa, though a soft crystal's error per GPa can be many times that."}, "caution": "Some of these results are doubtful; see the notes after them.", "structure": {"cell": {"a": 4.396, "b": 18.199, "c": 7.888}, "sites": [["Ba", "4a", 0, 0.0289, 0], ["Ba", "4a", 0, 0.2093, 0.3158], ["Zn", "4a", 0, 0.3836, 0.0979], ["As", "4a", 0, 0.1608, 0.7201], ["As", "4a", 0, 0.4258, 0.799]], "relaxed_in": "r²SCAN+rVV10", "starting_structure": "a calculated one from the Open Quantum Materials Database"}, "values": {"gap_slope_with_pressure_meV_per_GPa": 19.5, "gap_slope_with_log_volume_eV": -0.68, "least_direct_gap_slope_with_log_volume_eV": -1.29, "hydrostatic_bulk_modulus_GPa": 34.8}, "ground_state": {"method": "r²SCAN+rVV10", "program": "dft", "energy_above_hull_meV_per_atom": 38, "band_gap_eV": 0.38, "magnetic_order": "none"}, "notes_on_the_results": {"notes": ["With 1% less and more volume (steps of 0.01 in ln V), and the shape and atoms relaxed, the pressure changes by +0.35 and −0.34 GPa, which is a bulk modulus of 34.8 GPa. Each 1% of volume changes a by 0.19%, b by 0.38% and c by 0.44%.", "The r²SCAN+rVV10 gap changes by +8 meV when squeezed and by −5 meV when stretched, so dE/d ln V is −0.68 eV and dE/dP is 19.5 meV per GPa.", "The least direct gap changes by +13 meV when squeezed and by −12 meV when stretched, so its dE/d ln V is −1.29 eV and its dE/dP is 37.0 meV per GPa.", "A slope of under 1 eV in the volume is within the method's error, so even its sign is unsure.", "The remaining notes are on the crystal's structure and ground state.", "The crystal's relaxation moved far from the starting structure.", "The crystal lies 38 meV per atom above another structure of this formula, a measured one (COD 4315625) in space group Ibam.", "In r²SCAN+rVV10, a gap as narrow as this crystal's is often half the real one, or less."]}, "run_times": {"this_property": ["r²SCAN+rVV10 relaxation in a fixed cell, 6 runs (10 atoms, 120 k-points): from 19 s (1 step) to 39 s (4 steps) on 16 vCPUs (Intel Xeon), summing to 2.8 min.", "r²SCAN+rVV10 single point with band energies, 2 runs (10 atoms, 80 k-points, bands at 31 k-points): 23 to 34 s each on 4 vCPUs (Intel Xeon).", "r²SCAN+rVV10 single point with band energies (10 atoms, 80 k-points, bands at 31 k-points): 10 s on 16 vCPUs (Intel Xeon).", "Together these used 50 vCPU-minutes."]}}